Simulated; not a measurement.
{"formula": "RbU(SO4)2", "space_group": "P6_3/mmc", "property": "a calculation that gave no result", "of": {"calculation": "a slab", "settings": {"faces": 3, "most_electrons": 3000, "hybrid_electrons": 1650, "states": true, "thickness": 12, "hybrid": true}, "face": "(1 0 -1 3)", "cut": "2 of 2"}, "method": {"name": "a slab, for the crystal as relaxed in r²SCAN+U (U = 1 eV on uranium)", "program": "dft"}, "notes": ["The remaining notes are on the crystal's structure and ground state.", "A real form can lie above another if it is made at high pressure or temperature. DFT can also misrank two forms, as r²SCAN puts rutile above anatase, and hcp Co above bcc.", "The ground state's moments on uranium are the spins alone, without the orbital moments that spin–orbit coupling brings. The real moments on uranium, and their order, may be quite different, or they may vanish.", "In our tests on UO₂, CeO₂ and CeF₃, the gap in r²SCAN+U was about 1 to 3 eV too narrow (against the measured gaps in Chen and Kaltsoyannis, J. Phys. Chem. C 126, 11426, 2022; Lukens et al., Chemical Science, 2023; and Itoh et al., Journal of Luminescence, 2009).", "With spin–orbit coupling a gap in r²SCAN+U is usually too narrow, so it needn't be nearer the real one than the gap without.", "r²SCAN+U can choose the wrong magnetic order, or give one to a crystal that really has none."], "caution": "The crystal's structure or ground state is in some doubt; see the notes after the results.", "structure": {"cell": {"a": 5.325, "c": 14.1}, "sites": [["Rb", "2c", "1/3", "2/3", 0.25], ["U", "2a", 0, 0, 0], ["S", "4f", "1/3", "2/3", 0.5967], ["O", "4f", "1/3", "2/3", 0.009], ["O", "12k", 0.1819, 0.3638, 0.6312]], "relaxed_in": "r²SCAN+U (U = 1 eV on uranium)", "starting_structure": "a measured one from the Crystallography Open Database"}, "ground_state": {"method": "r²SCAN+U", "program": "dft", "energy_above_hull_meV_per_atom": 27, "magnetic_order": "ferromagnetic", "kind_of_order_is_decided_in_this_method": false}, "notes_on_the_results": {"notes": ["The slab of (1 0 -1 3) gave no values. A run needed more time or memory than it was given.", "The remaining notes are on the crystal's structure and ground state.", "Another structure of this formula, in space group P6_3/mmc too, with much the same sites, lies 6 meV per atom below the crystal.", "The magnetic order is undecided, since the lowest states are too close to rank with confidence.", "The gap depends on the order: in r²SCAN+U and on the same k-points, another state, with opposed spins and no net moment, has a gap that is 0.07 eV wider."]}, "run_times": {"this_calculation": ["The learned potential PET-OMat, first guess at the structure, which DFT may not use (24 atoms): 10 s on 4 vCPUs (Intel Xeon).", "The learned potential PET-OMat, screening and relaxations of candidate slabs, 5 runs: from 10 s (at most 96 atoms) to 13 min (at most 96 atoms, 8 faces) on 16 vCPUs, summing to 33 min.", "r²SCAN+U relaxation in a fixed cell, with its SCF unconverged, 6 runs (4 k-points, spin-polarised, cell with vacuum): from 25 min (120 atoms) to 54 min (144 atoms) on 32 vCPUs (Intel Xeon), summing to 4.2 h.", "r²SCAN+U relaxation in a fixed cell, out of memory, 3 runs (4 k-points, spin-polarised, cell with vacuum): from 10 s (120 atoms) to 18 s (144 atoms) on 32 vCPUs (Intel Xeon), summing to 45 s.", "r²SCAN+U single point, with its SCF unconverged, 4 runs (144 atoms, 8 k-points, spin-polarised, cell with vacuum): 64 to 95 min each on 32 vCPUs, summing to 5.5 h.", "r²SCAN+U single point, out of memory, 2 runs (144 atoms, 8 k-points, spin-polarised, cell with vacuum): 19 to 21 s each on 32 vCPUs (Intel Xeon).", "r²SCAN+U single point with band energies (24 atoms, 32 k-points, bands at 1 k-point, spin-polarised): 56 s on 4 vCPUs (Intel Xeon).", "HSE06 single point with band energies, 2 runs (24 atoms, 32 k-points, bands at 2 k-points, spin-polarised): 2.4 to 5.0 min each on 16 vCPUs (Intel Xeon).", "PBEsol+U single point, 6 runs (24 atoms, 9 k-points, spin-polarised): 8 to 87 s each on 4 vCPUs (AMD EPYC), summing to 4.0 min.", "PBEsol+U search for the lowest filling of the orbitals (24 atoms, 9 k-points, spin-polarised, light settings): 2.5 min on 4 vCPUs (AMD EPYC).", "Together these used 323 vCPU-hours."]}}